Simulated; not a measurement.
{"property": "formation energy and charge levels of a defect in a 2D semiconductor or insulator", "host": "monolayer antimonene (buckled honeycomb)", "formula": "Sb", "defect": "Au on a site of Sb", "symbol": "Au_Sb", "series": ["Atoms on a site of Sb, in monolayer antimonene, with what is put in changing", "Monolayers with Au on the site of an atom, with the host changing"], "method": "Plane-wave PAW DFT in our DFT code, on a free-standing monolayer that repeats only in its plane, with no symmetry and no vibrations. r²SCAN+rVV10 made 89 rough relaxations in a cell of 24 sites at one k-point, from different sites, remade bonds, random moves and net spins, and from the lowest neutral shapes among 120 relaxations in a learned potential. The search had no starts from the learned potential PET-MAD. In 3,051 other cases its starts gave a neutral form over 0.1 eV (4% of a typical gap) below the other first starts' in 1.0%, and such a form of another defect in 2.4%. That test covered only neutral states. r²SCAN+rVV10 relaxed the lowest few at each charge in the main cell of 72 sites at Γ, and HSE06, which has no dispersion here, relaxed the lowest few of those, and each charge's shape at the next. r²SCAN+rVV10 also tried HSE06's lowest. rev-vdW-DF2 relaxed only r²SCAN+rVV10's lowest, or failing that HSE06's. Each of these three functionals has its own lattice, which is held. Forces were brought under 0.025 eV/Å. The charges from −2 to +2 were tried. The screened hybrid is a single point on HSE06's structure. It is r²SCAN with a share of exact exchange that follows the sheet's calculated screening, from 7% at short range to 100% at long range. Spin–orbit coupling is only in the values that name it, which are single points with any moment along the normal. Each listed charge's lowest state in the main cell was tested by our DFT code's search for lower electronic states. A charged cell is corrected to a lone defect by our own form of the dielectric-slab correction (after Komsa and others, Phys. Rev. X 4, 031044), with r²SCAN+rVV10's static polarisabilities and the far atoms' potentials.", "lab_check_and_known_error": "This kind missed its lab check for levels, sites and ionisation energies, and passed it for the type of doping. The levels were measured by tunnelling in Mo and W dichalcogenides on substrates, while these sheets are free, and are themselves uncertain by 0.1 to 0.35 eV. With spin–orbit shifts added, HSE06's one-electron levels missed 21 measured depths by 0.30 eV on average (14% of the gap, against a mark of 10%), mostly by being shallower, and ordered 87% of clearly different pairs rightly. Its charge transition levels missed 12 by 0.29 eV (15%), the screened hybrid's by 0.27 (14%), and both ordered only 55% rightly. HSE06 had the measured type of doping in 24 of 26 cases, and the site, shape or spin in 10 of 14, some of them measured on thicker crystals, and two hosts' ionisation energies missed by 3% on average. Before doubtful measurements were set aside those were 25 of 29, 10 of 15 and, for three hosts, 6%. No formation energy was checked against a measurement. In r²SCAN+rVV10, and mostly in Mo and W dichalcogenides, a cell about twice as large moved formation energies and levels by 0.02 eV on average (under 1% of the mean energy or gap), though a shallow carrier's can move by 0.2. In that functional VASP repeated 49 formation energies to 0.02 eV on average (0.7% of their mean size), and 99 levels to under 0.01 eV (0.3% of the gap). In 59 cases from across this kind, a search with three times the starts found an HSE06 state that was over 0.1 eV lower (4% of a typical gap) at 10 of 195 charges, by up to 0.85 eV, though at none in a Mo or W dichalcogenide.", "definitions": "A defect counts as named while its guests stay near their sites and no other atom leaves its own by most of a bond. Other defects of the same atoms, such as swaps, weren't searched in full. Charge transition levels are thermodynamic, between the lowest shapes and spins found at each charge, and include the weakly screened energy of charging a sheet in vacuum. Of the band gaps, only the screened hybrid's and G₀W₀'s have that energy too, so a level just beyond another method's edge (a negative depth) can be inside a free sheet's gap. The screened hybrid's depths can be a few tenths of an eV too large, as its gap is mostly wider than G₀W₀'s and lacks spin–orbit coupling. A substrate or a dielectric would narrow the gap, and make donors and acceptors shallower. A carrier spreads over the cell if its mean weight on the outer half of the atoms is over 60% of that on all. A charge that is only such a carrier isn't counted, and a method that doesn't hold a charge has no value for its levels. A defect that is positive at mid-gap acts as a donor, and one that is negative as an acceptor, while a neutral one may still be a deep trap. There two charges are given where a level lies within 0.1 eV, and a neutral defect's spread carrier counts as given up. The screening length is 2π times the in-plane polarisability. One-electron levels are Kohn–Sham eigenvalues above that method's valence band, aligned by the far atoms with no charge correction. They're among the ten bands on either side of the last filled one, less those that spread over the cell. Without spin or spin–orbit coupling each holds two electrons. HSE06's solid reservoirs have r²SCAN+rVV10's cells, which are scaled to its own minimum unless they hold layers, chains or molecules. In a limit that is rich in one of the host's elements, the monolayer sets the other's, and no further compound is considered. A method in which the monolayer is unstable against its elements has no such limits. Heights count from the bent sheet, and nearest atoms are in Å from the defect's middle, with z along the normal. Moments are Hirshfeld's. A small v is a vacancy.", "notes": ["Au_Sb(-1) bends or strains the whole cell, so its energy depends on the cell's size.", "In HSE06 the level to the charge +2 lies well inside the valence band, and isn't listed.", "In HSE06 the level to the charge -2 lies well inside the conduction band, and isn't listed."], "host_values": {"lattice_constants_Å": {"HSE06": [4.08], "r²SCAN+rVV10": [4.071], "rev-vdW-DF2": [4.098]}, "bonds_in_HSE06_Å": {"Sb–Sb": [2.85]}, "band_gap_eV": {"HSE06": 1.8, "screened hybrid": 2.53, "r²SCAN+rVV10": 1.5, "rev-vdW-DF2": 1.22, "r²SCAN+rVV10 with spin–orbit coupling": 1.23, "G₀W₀ from r²SCAN, on HSE06's structure": 2.48}, "valence_band_from_the_vacuum_eV": {"HSE06": -5.24, "screened hybrid": -5.63, "r²SCAN+rVV10": -5.07, "rev-vdW-DF2": -4.96, "r²SCAN+rVV10 with spin–orbit coupling": -4.8}, "static_screening_length_in_r²SCAN+rVV10_Å": 31.1}, "formation_energy_when_neutral_eV": {"caution": "Some of these results are doubtful; see the notes after them.", "from fcc Au and solid Sb (R-3m)": {"HSE06": 1.07, "r²SCAN+rVV10": 1.17, "rev-vdW-DF2": 0.9}, "with Sb from the monolayer itself": {"HSE06": 1.12, "r²SCAN+rVV10": 1.36, "rev-vdW-DF2": 1.1}, "notes_on_the_results": {"caution": ["The defect overlaps its images, so this value depends on the cell's size. In r²SCAN+rVV10 it moves by +0.22 eV from Γ to the zone's boundary. The defect bends or strains the whole cell, so its energies depend on the cell's size, and a substrate would change them."]}}, "charge_with_the_Fermi_level_at_mid_gap": {"HSE06": "0", "screened hybrid": "0", "r²SCAN+rVV10": "0", "rev-vdW-DF2": "0"}, "charges_stable_within_the_gap": {"HSE06": [0, -1], "screened hybrid": [1, 0, -1]}, "charge_transition_levels": [{"transition": "(+1/0)", "caution": "Some of these results are doubtful; see the notes after them.", "from_the_vacuum_eV": {"HSE06": -5.28, "screened hybrid": -5.31, "r²SCAN+rVV10": -5.16, "rev-vdW-DF2": -5.09, "r²SCAN+rVV10 with spin–orbit coupling": -5.09}, "above_the_valence_band_eV": {"HSE06": -0.04, "screened hybrid": 0.32, "r²SCAN+rVV10": -0.09, "rev-vdW-DF2": -0.14, "r²SCAN+rVV10 with spin–orbit coupling": -0.28}, "below_the_conduction_band_eV": {"HSE06": 1.84, "screened hybrid": 2.21, "r²SCAN+rVV10": 1.59, "rev-vdW-DF2": 1.36, "r²SCAN+rVV10 with spin–orbit coupling": 1.52}, "notes_on_the_results": {"caution": ["The defect overlaps its images, so this value depends on the cell's size. In r²SCAN+rVV10 it moves by -0.17 eV from Γ to the zone's boundary."]}}, {"transition": "(0/-1)", "caution": "Some of these results are doubtful; see the notes after them.", "from_the_vacuum_eV": {"HSE06": -4.02, "screened hybrid": -4.06, "r²SCAN+rVV10": -3.96, "rev-vdW-DF2": -3.89, "r²SCAN+rVV10 with spin–orbit coupling": -3.91}, "above_the_valence_band_eV": {"HSE06": 1.22, "screened hybrid": 1.57, "r²SCAN+rVV10": 1.12, "rev-vdW-DF2": 1.07, "r²SCAN+rVV10 with spin–orbit coupling": 0.89}, "below_the_conduction_band_eV": {"HSE06": 0.58, "screened hybrid": 0.96, "r²SCAN+rVV10": 0.39, "rev-vdW-DF2": 0.15, "r²SCAN+rVV10 with spin–orbit coupling": 0.34}, "notes_on_the_results": {"caution": ["The defect overlaps its images, so this value depends on the cell's size. In r²SCAN+rVV10 it moves by -0.14 eV from Γ to the zone's boundary."]}}], "agreement_of_the_methods": "HSE06, r²SCAN+rVV10 and rev-vdW-DF2 agree on the sign of the formation energy from the elements, and span 0.27 eV, or 23% of the largest. HSE06, screened hybrid, r²SCAN+rVV10 and rev-vdW-DF2 agree on its charge at mid-gap. From the vacuum, the 4 functionals' (+1/0) levels span 0.22 eV, or 12% of HSE06's gap. From the vacuum, the 4 functionals' (0/-1) levels span 0.17 eV, or 9% of HSE06's gap.", "states": [{"charge": 1, "method": "HSE06", "net_spin_μB": 1, "structure": "One Au lies 1.29 Å inwards and 0.19 Å sideways from a site of Sb, with 3 Sb at 2.67 and 2.69 (×2) Å. The sheet bends by 0.2 Å across the cell.", "largest_moments_μB": ["Sb 0.25", "Au 0.11", "Sb 0.08", "Sb 0.08"], "Bader_charges_e": ["Au -0.47"], "one_electron_levels_in_the_gap_eV": {"HSE06": ["0.64: up, empty, 85% on Sb, 15% on Au", "0.50: down, empty, 88% on Sb, 12% on Au", "0.75: down, empty, 85% on Sb, 15% on Au"], "r²SCAN+rVV10 with spin–orbit coupling": ["0.12: empty", "0.34: empty", "0.48: empty"]}, "charge_correction_eV": 0.56, "nearest_atoms": ["Au -0.08 -0.05 -0.67", "Sb -2.33 -1.34 -1.30", "Sb 2.38 -1.06 -1.06", "Sb 0.27 2.59 -1.06", "Sb -1.90 3.42 0.61", "Sb 2.01 -3.35 0.61", "Sb 2.12 3.53 0.85", "Sb 4.12 0.08 0.86", "Sb -1.95 -3.44 0.57", "Sb -3.96 0.03 0.58"], "next_states_found": [{"higher_by_eV": {"HSE06": 0.0}, "net_spin_μB": 1, "structure": "One Au lies 1.30 Å inwards and 0.19 Å sideways from a site of Sb, with 3 Sb at 2.67 (×2) and 2.70 Å. The sheet bends by 0.4 Å across the cell."}]}, {"charge": 0, "method": "HSE06", "net_spin_μB": 0, "structure": "One Au lies 1.49 Å inwards and 0.37 Å sideways from a site of Sb, with 3 Sb at 2.62 and 2.68 (×2) Å. The sheet bends by 0.6 Å across the cell.", "Bader_charges_e": ["Au -0.51"], "one_electron_levels_in_the_gap_eV": {"HSE06": ["0.20: filled, 92% on Sb, 8% on Au", "1.03: empty, 85% on Sb, 15% on Au"], "r²SCAN+rVV10 with spin–orbit coupling": ["0.60 (×2): empty"]}, "nearest_atoms": ["Au 0.00 0.18 -1.08", "Sb 0.00 2.70 -1.81", "Sb -1.93 -1.66 -1.20", "Sb 1.93 -1.67 -1.20", "Sb 3.81 -0.15 0.37", "Sb -3.81 -0.15 0.37", "Sb 1.94 3.35 0.18", "Sb -1.94 3.35 0.18", "Sb -1.97 -3.66 0.81", "Sb 1.97 -3.66 0.81"], "next_states_found": [{"higher_by_eV": {"HSE06": 0.11}, "net_spin_μB": 2, "structure": "One Au lies 1.53 Å inwards from a site of Sb, with 3 Sb at 2.68 Å. The sheet bends by 0.4 Å across the cell."}]}, {"charge": -1, "method": "HSE06", "net_spin_μB": 1, "structure": "One Au lies 1.60 Å inwards and 0.30 Å sideways from a site of Sb, with 3 Sb at 2.65 (×2) and 2.73 Å. The sheet bends by 0.6 Å across the cell.", "largest_moments_μB": ["Sb 0.38", "Au 0.16", "Sb 0.07", "Sb 0.06"], "Bader_charges_e": ["Au -0.51"], "one_electron_levels_in_the_gap_eV": {"HSE06": ["0.51: up, filled, 88% on Sb, 12% on Au", "0.68: up, filled, 85% on Sb, 15% on Au", "0.58: down, filled, 88% on Sb, 12% on Au", "1.39: down, empty, 84% on Sb, 16% on Au"], "r²SCAN+rVV10 with spin–orbit coupling": ["0.22: filled", "0.30: filled", "0.50: filled", "0.89: empty"]}, "charge_correction_eV": 0.62, "nearest_atoms": ["Au -0.13 0.08 -1.26", "Sb 0.28 2.66 -1.64", "Sb -2.16 -1.60 -1.56", "Sb 2.23 -1.31 -1.40", "Sb 2.10 -3.47 0.45", "Sb 4.05 -0.07 0.40", "Sb -1.80 3.35 0.18", "Sb -3.80 -0.10 0.23", "Sb -1.88 -3.52 0.50", "Sb 2.11 3.39 0.40", "Sb -3.93 2.25 -1.36"], "next_states_found": [{"higher_by_eV": {"HSE06": 0.01}, "net_spin_μB": 1, "structure": "One Au lies 1.62 Å inwards and 0.25 Å sideways from a site of Sb, with 3 Sb at 2.64 and 2.69 (×2) Å. The sheet bends by 0.6 Å across the cell."}]}], "lowest_neutral_shapes_of_the_search": [{"method": "r²SCAN+rVV10, roughly, in the small cell", "above_the_lowest_eV": 0.0, "net_spin_μB": 0, "structure": "One Au lies 1.41 Å inwards and 0.38 Å sideways from a site of Sb, with 3 Sb at 2.61, 2.65 and 2.67 Å. The sheet bends by 0.2 Å across the cell."}, {"method": "r²SCAN+rVV10, roughly, in the small cell", "above_the_lowest_eV": 0.08, "net_spin_μB": 2, "structure": "One Au lies 1.59 Å inwards from a site of Sb, with 3 Sb at 2.66 Å."}, {"method": "r²SCAN+rVV10, roughly, in the small cell", "above_the_lowest_eV": 0.43, "net_spin_μB": 0, "structure": "One Sb lies 0.48 Å beyond the sheet's outer plane of atoms, with 1 Au at 2.64 Å and 2 Sb at 2.86 and 2.88 Å. One Au lies 1.23 Å inwards and 0.36 Å sideways from a site of Sb, with 3 Sb at 2.62 and 2.65 (×2) Å. A site of Sb is empty, and around it Sb–Sb is 4.32 Å, against 4.07 Å in the perfect sheet. Those two sites are 2.86 Å apart. The sheet bends by 0.3 Å across the cell."}, {"method": "r²SCAN+rVV10, roughly, in the small cell", "above_the_lowest_eV": 0.71, "net_spin_μB": 0, "structure": "One Sb lies 0.52 Å outwards and 1.39 Å sideways from a site of Sb, with 1 Au at 2.70 Å and 2 Sb at 2.84 and 2.95 Å. From it, that site's other neighbours are 1 Sb at 4.58 Å. One Au lies 1.56 Å inwards and 0.18 Å sideways from a site of Sb, with 3 Sb at 2.62, 2.65 and 2.70 Å. Those two sites are 2.85 Å apart. Of the host's atoms, these have drawn together: Sb–Sb from 4.07 to 2.98 Å. Of the host's atoms, these have drawn apart: Sb–Sb from 2.86 to 4.37 Å. The sheet bends by 0.4 Å across the cell."}], "run_times": ["r²SCAN+rVV10 single point in our DFT code (24 atoms): 11 s on 4 vCPUs (AMD EPYC).", "r²SCAN+rVV10 rough relaxations of the search, up to eight in turn, in our DFT code, 18 runs (24 atoms): 32 to 1,183 s each on 4 vCPUs (AMD EPYC 9755).", "relaxations with a learned potential, and not DFT (24 atoms): 7 s on one shared H100.", "r²SCAN+rVV10 single point in our DFT code, 7 runs (72 atoms): 31 to 180 s each on 16 vCPUs (AMD EPYC, AMD EPYC 9755).", "r²SCAN+rVV10 relaxation in our DFT code, 13 runs (72 atoms): 179 to 1,138 s each on 16 vCPUs (AMD EPYC 9755).", "HSE06 single point in our DFT code (72 atoms): 15 s on one H200.", "HSE06 relaxation in our DFT code, 18 runs (72 atoms): 13 to 45 s each on one H100.", "HSE06 search for a lower electronic state in our DFT code, 7 runs (72 atoms): 28 to 38 s each on one H100.", "r²SCAN+rVV10 search for a lower electronic state in our DFT code, 6 runs (72 atoms): 326 to 455 s each on 16 vCPUs (AMD EPYC 9755).", "screened hybrid single point in our DFT code (72 atoms): 30 s on one H200.", "screened hybrid single point with a search for a lower electronic state in our DFT code, 5 runs (72 atoms): 47 to 107 s each on one H100.", "rev-vdW-DF2 single point in our DFT code (72 atoms): 29 s on 16 vCPUs (AMD EPYC).", "rev-vdW-DF2 relaxation with a search for a lower electronic state in our DFT code, 5 runs (72 atoms): 169 to 365 s each on 16 vCPUs (AMD EPYC 9755).", "r²SCAN+rVV10 spin–orbit single point in our DFT code (72 atoms): 15 s on one H200.", "r²SCAN+rVV10 spin–orbit single point with a search for a lower electronic state in our DFT code, 5 runs (72 atoms): 16 to 28 s each on one H100."]}